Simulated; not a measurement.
{"formula": "Sr2Pt3AuZn4", "space_group": "P-4m2", "property": "optical response and colour of a metal", "method": {"name": "r²SCAN", "program": "dft", "known_error": "In our tests on 21 metals, its reflectance near 633 nm missed the measured one by 4 percentage points in the median, but by 19 to 28 in copper, TiN and AuAl₂, and in an earlier test by 38 in VN."}, "notes": ["The spectrum is that of independent particles, without local fields or spin–orbit coupling. The free electrons' damping isn't calculated, but taken as 0.1 eV. The transitions between bands are smeared by 0.1 eV, and their lifetimes, which would smooth peaks and dips, are left out.", "A reflectance is a flat surface's at normal incidence, and the colour is that of its mirror reflection in daylight. They and ε are means over polarisations. The film is free-standing and has that mean ε, and the sunlight is AM1.5G. The sphere is far smaller than the wavelength, and a value for a range is a mean over photon energy.", "The lowest plasmon is taken as the first energy at which ε₁ rises through zero with an ε₂ under 2, or under 5 if that zero is sharp. The strongest peak of energy loss can lie far higher. Over 8 eV ε₁ often grazes zero, so the plasmon can be many eV wide, and another zero could have counted. Its energy hasn't been tested against measurement."], "values": {"unscreened_plasma_energy_of_free_electrons_eV": 4.45, "least_unscreened_plasma_energy_over_polarisations_eV": 3.11, "polarisation_of_plasmon_and_onset": "across c", "lowest_plasmon_eV": 10.61, "interband_onset_eV": null, "reflectance_percent": {"450 nm": 51, "550 nm": 65, "633 nm": 66, "650 nm": 66}, "permittivity_at_633_nm": {"ε1": -11, "ε2": 17}, "interband_ε2": {"0.5 eV": 70, "0.75 eV": 41, "1 eV": 38, "1.25 eV": 29, "1.5 eV": 24, "2 eV": 16, "3 eV": 8.9, "5 eV": 3.7}, "plasmonic_quality_−ε1/ε2_at_633_nm": 0.64, "colour_CIELAB": {"L*": 84, "a*": -1, "b*": 11, "C*": 11}, "sunlight_absorbed_by_an_opaque_piece_percent": 34, "daylight_through_a_10_nm_film_percent": 32, "width_of_hyperbolic_range_eV": 0.0, "absorption_of_a_small_sphere_in_water_um2_per_um3": {"400 to 700 nm": 24, "700 to 1350 nm": 5.0}, "mean_interband_ε2_from_800_to_2500_nm": 38}, "structure": {"cell": {"a": 4.397, "c": 10.297}, "sites": [["Sr", "2g", 0, 0.5, 0.2503], ["Pt", "1a", 0, 0, 0], ["Pt", "2g", 0, 0.5, 0.6264], ["Au", "1b", 0.5, 0.5, 0], ["Zn", "1c", 0.5, 0.5, 0.5], ["Zn", "1d", 0, 0, 0.5], ["Zn", "2g", 0, 0.5, 0.869]], "relaxed_in": "r²SCAN", "starting_structure": "a calculated one from the Alexandria database"}, "ground_state": {"method": "r²SCAN", "program": "dft", "energy_above_hull_meV_per_atom": 23, "magnetic_order": "none"}, "notes_on_the_results": {"notes": ["The free electrons' plasma energy is 4.45 eV (5.0 across c and 3.1 along c). The plasmon is given for light polarised across c, where the crystal conducts best. That polarisation's ε₁ first rises through zero at 6.32 eV, but with an ε₂ of 2.4 that is too damped to count as a plasmon. With such a loss a zero counts only if its width is under a fifth of its energy, and this one's width is 4.58 eV. The lowest zero that is sharp, or has little loss, is the plasmon at 10.61 eV.", "For light polarised across c, the ε₂ of the transitions between bands is already over 1 at 0.3 eV, the lowest energy that is looked at, so no onset is given. A clear window, in which it stays under 1 just above the plasmon, is looked for only where the plasmon lies under 5 eV.", "At 633 nm, depending on the polarisation, it reflects 64% across c and 71% along c, a contrast of 7 points.", "The absorption of a small sphere of it in water has no strong, clear peak between 0.5 and 5 eV, but rises to 116 μm² per μm³ by 5 eV. The sphere's plasmon needs ε₁ near −3.5 and a small ε₂.", "From 0.47 eV to 1.13 eV, ε₁ is negative for one polarisation and positive for another, and that is the widest of several such stretches. But to count as hyperbolic it has to be larger in size than ε₂ in both, and no such range is 0.05 eV wide. Within that stretch it comes nearest at 0.80 eV, where ε is −49 + 37i across c and 19 + 49i along c."]}, "run_times": {"this_property": ["r²SCAN single point with independent-particle optics (10 atoms, 294 k-points, 147-point k-mesh for the optics, 156 bands, k·p interpolation between the k-points): 1.9 min on 4 vCPUs (AMD EPYC)."]}}